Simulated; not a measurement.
{"formula": "RbSb", "space_group": "P2_12_12_1", "property": "relaxed structure and ground state", "method": {"name": "PBE+D3", "program": "dft", "in_general": "The crystal is relaxed with density functional theory in a plane-wave PAW code, using PBE+D3, with spin. That is PBE, a GGA functional, with the D3(BJ) correction for dispersion forces. DFT starts from a learned potential's guess (PET-MAD or PET-OMat) where that lies near the starting structure, and from the starting structure too where the guess goes far. A few collinear magnetic orders are tried wherever a moment survives, and the relaxation keeps the starting symmetry unless such an order lowers it. All this is at 0 K, for perfectly ordered crystals, without zero-point energy, spin–orbit coupling or a Hubbard U."}, "values": {"volume_Å3_per_atom": 41.64, "density_g_per_cm3": 4.13, "formation_energy_eV_per_atom": -0.41, "band_gap_eV": 0.61, "least_direct_gap_eV": 0.61, "magnetic_order": "none"}, "structure": {"cell": {"a": 7.206, "b": 7.251, "c": 12.75}, "sites": [["Rb", "4a", 0.0923, 0.1014, 0.4176], ["Rb", "4a", 0.1736, 0.3423, 0.7864], ["Sb", "4a", 0.0905, 0.5523, 0.5345], ["Sb", "4a", 0.1749, 0.1669, 0.1222]], "relaxed_in": "PBE+D3", "starting_structure": "a measured one from the Crystallography Open Database", "before_relaxation": {"space_group": "P2_12_12_1", "cell": {"a": 7.197, "b": 7.315, "c": 12.815}, "sites": [["Rb", "4a", 0.0926, 0.1028, 0.4169], ["Rb", "4a", 0.1744, 0.3443, 0.7866], ["Sb", "4a", 0.0897, 0.5551, 0.5341], ["Sb", "4a", 0.174, 0.1701, 0.1194]]}}, "measured": ["Measured at an unlisted temperature: a = 7.197 Å, b = 7.315 Å and c = 12.815 Å (Zeitschrift für Naturforschung B 34, 1678, 1979; COD 7221396). The relaxed volume is 1.2% smaller. In the measured cell, the relaxed fractional coordinates put every atom within 0.05 Å of its measured place."], "notes_on_the_results": {"notes": ["Relaxed RbSb: space group P2_12_12_1, 16 atoms in the primitive cell, 41.64 Å³ per atom, 4.13 g/cm³", "Neighbours: Rb1 has 7 Sb at 3.59 to 4.25 Å and 6 Rb (2 at 4.00 and 4 at 4.63 to 4.69 Å) [1 more Sb at 4.56 Å]. Rb2 has 8 Sb (5 at 3.60 to 3.80 and 3 at 4.27 to 4.47 Å) and 6 Rb (2 at 4.00 and 4 at 4.50 to 4.68 Å). Sb1 has 2 Sb at 2.87 and 2.89 Å (117° apart) and 6 Rb at 3.59 to 3.83 Å [1 more Rb at 4.25 Å]. Sb2 has 2 Sb at 2.87 and 2.89 Å (109° apart) and 9 Rb at 3.66 to 4.56 Å.", "Formation energy: −0.410 eV per atom, from bcc Rb (space group Im-3m) and rhombohedral Sb (space group R-3m).", "Magnetism: no moments survive from a start with parallel spins.", "Band gap (PBE+D3): 0.61 eV, direct, at Γ."]}, "run_times": {"this_calculation": ["PBE+D3 single point (16 atoms, 18 k-points, spin-polarised): 66 s on 4 vCPUs (Intel Xeon).", "PBE+D3 relaxation, 2 runs (16 atoms): 25 s (36 k-points, 7 steps) and 33 s (75 k-points, 2 steps) on 16 vCPUs (Intel Xeon).", "PBE+D3 single point with band energies (16 atoms, 36 k-points, bands at 72 k-points): 29 s on 16 vCPUs (Intel Xeon).", "PBE+D3 single point with band energies (16 atoms, 36 k-points, bands at 4 k-points): 46 s on 4 vCPUs (Intel Xeon).", "s-dftd3, D3 dispersion energies at several volumes (16 atoms): 1 s on 4 vCPUs (Intel Xeon).", "Together these used 31 vCPU-minutes."]}}